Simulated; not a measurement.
{"formula": "YAlS3", "space_group": "Pnma", "property": "surface energy and band edges", "of": {"face": "(1 2 1)", "termination": "3 S, with S at 0.14 Å beneath it as cut"}, "method": {"name": "r²SCAN on a slab, with HSE06 for the band edges that are marked so", "program": "dft", "known_error": "In our tests on ten faces, ionisation energies were on average 0.4 eV off in HSE06 and 0.8 in r²SCAN, and up to 1.1 and 1.7 too low (MgO), and seven faces' affinities 0.3 and 0.4 eV off on average, and up to 0.9 and 1.2; the surface energy is untested."}, "notes": ["The band edges are the crystal's own, and leave out the face's states in the gap.", "The cut breaks 10.1 Y–S (2.71 to 3.16 Å) and 6.7 Al–S (2.40 to 2.49 Å) bonds per nm², for the two new faces together.", "The slab is bare and stoichiometric. A learned potential (PET-OMat) chose its cut and starting positions, from which r²SCAN relaxed it, with its middle held. A reconstruction may have been missed.", "The remaining notes are on the crystal's structure and ground state.", "The gap in r²SCAN is typically 20 to 30% too narrow, by our tests."], "caution": "The crystal's structure or ground state is in some doubt; see the notes after the results.", "values": {"surface_energy_J_per_m2": 0.57, "ionisation_energy_eV": 6.79, "electron_affinity_eV": 4.1, "ionisation_energy_hse06_eV": 7.15, "electron_affinity_hse06_eV": 3.96, "gap_at_face_eV": 2.27, "filled_surface_states_above_valence_top_eV": 0.42, "tensile_surface_stress_averaged_over_directions_N_per_m": 1.0, "outer_atoms_move_out_from_slab_middle_A": {"S": {"least": -0.08, "greatest": 0.29}}}, "structure": {"cell": {"a": 6.794, "b": 9.048, "c": 6.255}, "sites": [["Y", "4c", 0.1012, 0.25, 0.4641], ["Al", "4a", 0, 0, 0], ["S", "4c", 0.4713, 0.25, 0.6239], ["S", "8d", 0.1841, 0.5578, 0.6836]], "relaxed_in": "r²SCAN", "starting_structure": "a calculated one from the Alexandria database", "slab": {"atoms": 120, "thickness_A": 19.4, "surface_cell": {"a": 9.23, "b": 12.93, "gamma": 93.4}}}, "ground_state": {"method": "r²SCAN", "program": "dft", "energy_above_hull_meV_per_atom": 46, "magnetic_order": "none"}, "notes_on_the_results": {"notes": ["Another cut of this face gives 0.62 J/m².", "The remaining notes are on the crystal's structure and ground state.", "Another structure of this formula, one from Alexandria in space group Ama2, lies 8 meV per atom below the crystal."]}, "run_times": {"this_property": ["The learned potential PET-OMat, first guess at the structure, which DFT may not use (20 atoms): 13 s on 4 vCPUs (Intel Xeon).", "The learned potential PET-OMat, screening and relaxations of candidate slabs, 3 runs (at most 128 atoms): from 82 s (1 face) to 7.6 min (14 faces) on 16 vCPUs (Intel Xeon), summing to 11 min.", "r²SCAN relaxation in a fixed cell, 8 runs (cell with vacuum): from 11 s (40 atoms, 6 k-points, 5 steps) to 4.9 min (120 atoms, 4 k-points, 13 steps) on 16 vCPUs, summing to 13 min.", "r²SCAN single point, 10 runs (cell with vacuum): from 10 s (40 atoms, 12 k-points) to 80 s (120 atoms, 6 k-points) on 16 vCPUs, summing to 6.9 min.", "r²SCAN single point, 5 runs: from 14 s (20 atoms, 36 k-points) to 36 s (40 atoms, 4 k-points, cell with vacuum) on 4 vCPUs, summing to 1.8 min.", "r²SCAN single point with band energies, 4 runs (cell with vacuum): from 71 s (60 atoms, 12 k-points, bands at 14 k-points) to 4.5 min (120 atoms, 6 k-points, bands at 14 k-points) on 16 vCPUs (Intel Xeon), summing to 11 min.", "r²SCAN single point with band energies, 2 runs (20 atoms, bands at 1 k-point): 16 s (36 k-points) and 17 s (24 k-points) on 4 vCPUs (Intel Xeon).", "HSE06 single point with band energies (20 atoms, 36 k-points, bands at 4 k-points): 42 s on 16 vCPUs (Intel Xeon).", "HSE06 single point, 4 runs (cell with vacuum): from 45 s (40 atoms, 4 k-points) to 2.1 min (80 atoms, 2 k-points) on 16 vCPUs (Intel Xeon), summing to 5.6 min.", "Together these used 13 vCPU-hours.", "These runs were for 4 cuts of its faces together."]}}